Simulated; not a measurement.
{"material": "ZrO2 with La on 6.25% of the cation sites, Ga on 6.25% of the cation sites and compensating vacancies on 3.12% of the O sites, stress-free", "series": ["ZrO2 with 2 La on cation sites, 2 X on cation sites and 2 anion vacancies, in a cell of 32 formula units, stress-free: the element X changes", "Fluorite oxides with 2 La on cation sites, 2 Ga on cation sites and 2 anion vacancies, in a cell of 32 formula units, stress-free: the host changes", "ZrO2 with n La on cation sites, n Ga on cation sites and n anion vacancies, in a cell of 32 formula units, stress-free: the number n changes", "ZrO2 with 2 X on cation sites, 2 Ga on cation sites and 2 anion vacancies, in a cell of 32 formula units, stress-free: the element X changes"], "method": "Plane-wave PAW DFT in our DFT code, with static nuclei, in a neutral periodic cell of 32 formula units, Zr28La2Ga2O62. Structures were searched with the learned potential PET-MAD, which also proposed the steps, and relaxed on r²SCAN+rVV10's forces at the k-point (¼, ¼, ¼). Values in r²SCAN, PBEsol and LDA are each relaxed again in that functional, on its own lattice, and HSE06's are single points on the r²SCAN+rVV10 structures. Energies, gaps and charges are taken on four k-points that include Γ, after a search for lower electronic states, which also tries spin in the main method, and in the others if the gap is narrow. A gap is between the last filled and the first empty level there, a defect's included. The smooth cutoff is centred at 570 eV, or 510 eV in HSE06. The cell's edges are free and its angles held, but for the monoclinic phase's own. The polar phase's long axis is a, its polar and spacer layers alternate along b, and its polar axis is c. Space groups are those of the pure oxides. Each phase was tested for a plateau by relaxing its atoms further, towards 0.001 eV/Å, and then its cell if they moved, and any fall of over 0.5 meV per formula unit was kept. The cations are in one fixed quasi-random arrangement. Coordinations are Hoppe's effective ones, with their weighted bond lengths. PET-MAD tried each compensating vacancy or guest anion on each site in turn, separately in each stress-free phase. With several such vacancies that reaches only a few of their arrangements, so a phase's lowest one may lie several to tens of meV per formula unit under the one that is given. The search for the tetragonal phase leans against forms in which Hf and Zr lose their eighth bond, and of two searches for a sevenfold phase, one that keeps it whole is preferred to one that half collapses. Two cells' levels are lined up by the mean electrostatic potential at their O atoms. There is no vibrational, surface or interface energy.", "known_errors": ["The checks against measurements give mean differences, for r²SCAN+rVV10 unless another method is named. Our marks were set beforehand. A value's is in brackets, and changes between compositions or stresses have to be within 50% of their size, with 80% going the right way.", "The polar phase's lattice constants, against measured ones of HfO2 with Ce, Y or Zr and of ZrO2: 0.6% off on 16 values (mark 1%). This met our marks.", "The HSE06 gap, against a film of Hf0.5Zr0.5O2: 6% too high on 1 value (mark 10%). This met our marks.", "The tetragonal phase's energy over the monoclinic's at 0 K, against the heats of that change in hot HfO2 and ZrO2: 28% too high on 2 values (mark 30%); the change is 98% off. This missed our marks.", "Whether the dopants with which one lab found a high remanent polarisation (Y, La, Sr, Ba, Nd, Sm and Er) favour polar over monoclinic HfO2, at 6.25%, more than those with a low one (Al, Ga, In, Mg, Co and Ni): 42 of 42 pairs go the right way. This met our marks. The order within either group wasn't tested.", "Which way HfO2's phases move with more Y, Sr, Ba, Mg or Ce, against experiment: 5 of 6 go the right way. This met our marks. The wrong one is Mg's.", "Other dopants weren't checked, nor the effects of vacancies or strain.", "VASP's r²SCAN+rVV10 differs by 6% on 23 energies (of 36 meV per formula unit on average).", "In undoped crystals, on 33 energies (of 47 meV per formula unit on average), the differences from the RPA are 6% for r²SCAN+rVV10, 33% for r²SCAN, 13% for PBEsol, 35% for LDA and 50% for HSE06.", "A doped cell's stress-free phases are searched twice, the second time harder. So a lower form may remain.", "Another quasi-random arrangement of the dopants changed 84 energies between phases by 24% on average, and 28 meV per formula unit at most."], "doubts": ["Some of these results are doubtful; see the notes after them."], "energy_over_the_polar_phase_meV_per_formula_unit": {"monoclinic (P2₁/c)": {"r²SCAN+rVV10": -10.7, "r²SCAN": -22.6, "PBEsol": -24.5, "HSE06": -34.2, "methods_agree_on_the_sign": "yes among these, but the polar phase isn't kept in LDA"}, "antipolar orthorhombic (Pbca)": {"r²SCAN+rVV10": 0.0, "r²SCAN": 5.0, "PBEsol": 2.9, "HSE06": 8.5, "methods_agree_on_the_sign": "too close to tell among these, but the polar phase isn't kept in LDA"}, "tetragonal (P4₂/nmc)": {"r²SCAN+rVV10": -34.0, "r²SCAN": -30.0, "PBEsol": -34.3, "HSE06": -30.9, "methods_agree_on_the_sign": "yes among these, but the polar phase isn't kept in LDA"}}, "lowest_of_these": {"r²SCAN+rVV10": "tetragonal", "r²SCAN": "tetragonal", "PBEsol": "tetragonal", "HSE06": "monoclinic"}, "r²SCAN+rVV10_over_the_polar_phase_in_two_other_quasi_random_arrangements_searched_once_meV_per_formula_unit": [{"monoclinic": -20.0, "antipolar": -22.1, "tetragonal": -63.7}, {"monoclinic": -43.0, "antipolar": -17.1, "tetragonal": -47.3}], "changes": {"from": "ZrO2, stress-free", "the monoclinic (P2₁/c) phase's energy over the polar phase's, in meV per formula unit": {"r²SCAN+rVV10": 23.5, "r²SCAN": 27.8, "PBEsol": 28.2, "HSE06": 28.5, "methods_agree_on_the_sign": "yes among these, but the polar phase isn't kept in LDA"}, "the antipolar orthorhombic (Pbca) phase's energy over the polar phase's, in meV per formula unit": {"r²SCAN+rVV10": 13.8, "r²SCAN": 15.0, "PBEsol": 14.1, "HSE06": 15.9, "methods_agree_on_the_sign": "yes among these, but the polar phase isn't kept in LDA"}, "the tetragonal (P4₂/nmc) phase's energy over the polar phase's, in meV per formula unit": {"r²SCAN+rVV10": -60.8, "r²SCAN": -60.4, "PBEsol": -60.3, "HSE06": -62.6, "methods_agree_on_the_sign": "yes among these, but the polar phase isn't kept in LDA"}, "the polar phase's gap, in eV": {"r²SCAN+rVV10": -0.42, "r²SCAN": -0.37, "PBEsol": -0.33, "HSE06": -0.42, "methods_agree_on_the_sign": "yes among these, but the polar phase isn't kept in LDA"}, "the polar phase's last filled and first empty levels, in eV": {"HSE06": [0.09, -0.33]}}, "phases": {"polar orthorhombic (Pca2₁)": {"search": "PET-MAD relaxed 387 starts, of which 131 kept this phase, and r²SCAN+rVV10 refined 17.", "r²SCAN+rVV10": {"a_b_c_A": [5.275, 5.094, 5.124], "volume_per_cation_site_A3": 34.43, "by_element": {"La": {"coordination": 7.3, "bond_A": 2.427, "bader_charge_e": 2.15}, "Zr": {"coordination": 6.3, "bond_A": 2.134, "bader_charge_e": 2.68}, "Ga": {"coordination": 4.6, "bond_A": 1.94, "bader_charge_e": 2.0}, "O": {"coordination": 3.2, "bond_A": 2.128, "bader_charge_e": -1.34}}, "mean_anion_shifts_from_fluorite_A": {"tetragonal_along_a": 0.322, "polar_along_c": 0.171, "antipolar_along_c": 0.18}, "rms_shift_from_the_pure_phase_A": 0.29}, "r²SCAN": {"a_b_c_A": [5.298, 5.105, 5.137]}, "PBEsol": {"a_b_c_A": [5.26, 5.083, 5.113]}, "gap_eV": {"r²SCAN+rVV10": 3.98, "r²SCAN": 4.03, "PBEsol": 3.54, "HSE06": 5.1}, "lowest_sites_found": [{"what": "anion vacancy", "bonded_sites": ["Ga", "Zr", "Zr"], "nearest_dopant_A": 2.1, "nearest_vacancy_A": 5.3}, {"what": "anion vacancy", "bonded_sites": ["Zr", "Zr", "Zr"], "nearest_dopant_A": 3.7, "nearest_vacancy_A": 5.3}]}, "monoclinic (P2₁/c)": {"search": "PET-MAD relaxed 171 starts, of which 166 kept this phase, and r²SCAN+rVV10 refined 14.", "r²SCAN+rVV10": {"a_b_c_A": [5.313, 5.142, 5.218], "angles_deg": [90.0, 90.0, 97.8], "volume_per_cation_site_A3": 35.31, "by_element": {"La": {"coordination": 6.9, "bond_A": 2.408, "bader_charge_e": 2.15}, "Zr": {"coordination": 6.5, "bond_A": 2.137, "bader_charge_e": 2.68}, "Ga": {"coordination": 4.5, "bond_A": 1.951, "bader_charge_e": 1.99}, "O": {"coordination": 3.3, "bond_A": 2.133, "bader_charge_e": -1.34}}}, "r²SCAN": {"a_b_c_A": [5.342, 5.166, 5.225], "angles_deg": [90.0, 90.0, 98.2]}, "PBEsol": {"a_b_c_A": [5.313, 5.148, 5.206], "angles_deg": [90.0, 90.0, 98.5]}, "LDA": {"a_b_c_A": [5.255, 5.098, 5.171], "angles_deg": [90.0, 90.0, 98.1]}, "gap_eV": {"r²SCAN+rVV10": 4.21, "r²SCAN": 4.23, "PBEsol": 3.7, "LDA": 3.69, "HSE06": 5.33}, "last_filled_and_first_empty_levels'_shifts_from_the_polar_phase_eV": {"HSE06": [-0.11, 0.12]}, "lowest_sites_found": [{"what": "anion vacancy", "bonded_sites": ["Ga", "Zr", "Zr"], "nearest_dopant_A": 2.1, "nearest_vacancy_A": 8.6}, {"what": "anion vacancy", "bonded_sites": ["Ga", "Zr", "Zr"], "nearest_dopant_A": 2.2, "nearest_vacancy_A": 8.6}]}, "antipolar orthorhombic (Pbca)": {"search": "PET-MAD relaxed 171 starts, of which 168 kept this phase, and r²SCAN+rVV10 refined 18.", "r²SCAN+rVV10": {"a_b_c_A": [5.23, 5.076, 5.136], "volume_per_cation_site_A3": 34.08, "by_element": {"La": {"coordination": 6.8, "bond_A": 2.413, "bader_charge_e": 2.15}, "Zr": {"coordination": 6.5, "bond_A": 2.141, "bader_charge_e": 2.68}, "Ga": {"coordination": 5.4, "bond_A": 1.991, "bader_charge_e": 2.01}, "O": {"coordination": 3.3, "bond_A": 2.137, "bader_charge_e": -1.34}}}, "r²SCAN": {"a_b_c_A": [5.244, 5.087, 5.15]}, "PBEsol": {"a_b_c_A": [5.217, 5.067, 5.122]}, "LDA": {"a_b_c_A": [5.173, 5.034, 5.079]}, "gap_eV": {"r²SCAN+rVV10": 4.07, "r²SCAN": 4.09, "PBEsol": 3.59, "LDA": 3.58, "HSE06": 5.19}, "last_filled_and_first_empty_levels'_shifts_from_the_polar_phase_eV": {"HSE06": [-0.01, 0.09]}, "lowest_sites_found": [{"what": "anion vacancy", "bonded_sites": ["Ga", "Zr", "Zr"], "nearest_dopant_A": 2.1, "nearest_vacancy_A": 4.7}, {"what": "anion vacancy", "bonded_sites": ["La", "Zr", "Zr"], "nearest_dopant_A": 2.0, "nearest_vacancy_A": 4.7}]}, "tetragonal (P4₂/nmc)": {"search": "PET-MAD relaxed 171 starts, of which 166 kept this phase, and r²SCAN+rVV10 refined 18.", "r²SCAN+rVV10": {"a_b_c_A": [5.165, 5.166, 5.114], "volume_per_cation_site_A3": 34.12, "by_element": {"La": {"coordination": 7.9, "bond_A": 2.44, "bader_charge_e": 2.16}, "Zr": {"coordination": 6.6, "bond_A": 2.148, "bader_charge_e": 2.69}, "Ga": {"coordination": 4.0, "bond_A": 1.879, "bader_charge_e": 1.95}, "O": {"coordination": 3.2, "bond_A": 2.137, "bader_charge_e": -1.35}}, "rms_shift_from_the_pure_phase_A": 0.3, "share_of_Hf_and_Zr_with_eight_bonds_of_those_that_vacancies_allow": 0.71}, "r²SCAN": {"a_b_c_A": [5.178, 5.182, 5.126]}, "PBEsol": {"a_b_c_A": [5.15, 5.152, 5.102]}, "LDA": {"a_b_c_A": [5.108, 5.107, 5.065]}, "gap_eV": {"r²SCAN+rVV10": 4.4, "r²SCAN": 4.39, "PBEsol": 3.91, "LDA": 3.94, "HSE06": 5.54}, "last_filled_and_first_empty_levels'_shifts_from_the_polar_phase_eV": {"HSE06": [-0.16, 0.28]}, "lowest_sites_found": [{"what": "anion vacancy", "bonded_sites": ["Ga", "Zr", "Zr", "Zr"], "nearest_dopant_A": 2.1, "nearest_vacancy_A": 6.6}, {"what": "anion vacancy", "bonded_sites": ["Zr", "Zr", "Zr", "Zr"], "nearest_dopant_A": 4.3, "nearest_vacancy_A": 6.6}]}, "non-polar orthorhombic (Pbcn)": {"search": "PET-MAD relaxed 387 starts, of which 0 kept this phase, and r²SCAN+rVV10 refined 2.", "not_found": "In r²SCAN+rVV10 it relaxed to a structure nearer to the tetragonal phase. It ended 0.33 Å rms from the pure tetragonal phase, with 4 atoms over 0.7 Å from its sites, and 21% of the way to the polar phase. That end lies at -12.8 meV per formula unit from the polar phase."}}, "r²SCAN+rVV10_structure_of_the_polar_phase": {"cell_A": [[10.551, 0.0, 0.0], [0.0, 10.189, 0.0], [0.0, 0.0, 10.249]], "fractional_positions": {"La": "0.9931 0.9940 0.9992; 0.4998 0.5120 0.5147", "Zr": "0.0214 0.0082 0.4923; 0.9886 0.2462 0.2521; 0.9803 0.2388 0.7467; 0.0106 0.5006 0.0103; 0.0167 0.5040 0.5048; 0.9955 0.7403 0.2526; 0.0169 0.7416 0.7507; 0.2430 0.0094 0.2417; 0.2307 0.0176 0.7606; 0.2661 0.2523 0.0149; 0.2646 0.2385 0.4920; 0.2342 0.4932 0.7616; 0.2670 0.7324 0.9947; 0.2563 0.7429 0.4877; 0.4981 0.9986 0.0047; 0.5207 0.0049 0.4943; 0.4907 0.2532 0.2511; 0.4832 0.2382 0.7519; 0.5132 0.5142 0.9876; 0.4873 0.7462 0.2461; 0.7370 0.0122 0.2433; 0.7292 0.0129 0.7636; 0.7570 0.2552 0.0068; 0.7635 0.2404 0.4939; 0.7346 0.5103 0.2429; 0.7460 0.5070 0.7521; 0.7599 0.7416 0.9900; 0.7623 0.7338 0.4832", "Ga": "0.2272 0.4982 0.2579; 0.5054 0.7610 0.7539", "O": "0.1388 0.1417 0.1274; 0.1175 0.1417 0.3720; 0.1340 0.1384 0.6213; 0.1138 0.1397 0.8642; 0.0766 0.4037 0.1765; 0.1829 0.4062 0.4217; 0.0700 0.4002 0.6747; 0.1737 0.3987 0.9254; 0.1545 0.6313 0.1342; 0.1045 0.6440 0.3875; 0.1561 0.6250 0.6292; 0.1110 0.6292 0.8834; 0.0924 0.8871 0.1722; 0.1804 0.9050 0.4060; 0.1105 0.8834 0.6397; 0.1575 0.8727 0.8856; 0.3909 0.1241 0.1305; 0.3646 0.0990 0.3773; 0.3842 0.0857 0.6338; 0.3534 0.1143 0.8866; 0.3251 0.3627 0.1769; 0.4296 0.3228 0.4246; 0.3284 0.3498 0.6620; 0.4282 0.3461 0.9211; 0.4068 0.6341 0.1064; 0.3446 0.6167 0.3533; 0.3930 0.6951 0.6298; 0.3593 0.5994 0.8730; 0.3412 0.8743 0.1270; 0.4237 0.8485 0.4126; 0.4118 0.8622 0.8742; 0.6347 0.1449 0.1240; 0.6160 0.1360 0.3719; 0.6339 0.1426 0.6242; 0.6016 0.1357 0.8754; 0.5746 0.4090 0.1619; 0.6814 0.3915 0.4022; 0.5787 0.4009 0.7014; 0.6861 0.4223 0.9296; 0.6454 0.6447 0.1143; 0.6203 0.6508 0.3623; 0.6670 0.6308 0.6191; 0.6099 0.6542 0.8615; 0.5766 0.9070 0.1730; 0.6820 0.9039 0.4156; 0.5998 0.8898 0.6624; 0.6664 0.9091 0.9317; 0.8758 0.1282 0.1346; 0.8667 0.1065 0.3775; 0.8864 0.0881 0.6308; 0.8451 0.1332 0.8740; 0.8354 0.3651 0.1600; 0.9341 0.3404 0.4240; 0.8254 0.3496 0.6583; 0.9282 0.3524 0.9123; 0.8939 0.6226 0.1237; 0.8635 0.6003 0.3732; 0.9062 0.6397 0.6205; 0.8690 0.6161 0.8762; 0.8368 0.8624 0.1433; 0.9261 0.8462 0.4202; 0.8791 0.8682 0.8171"}}, "notes_on_the_results": {"doubts": ["The cell that is listed as the polar phase is strongly distorted, and lies 38% of the way to the tetragonal phase. The other energies count from it.", "In LDA, the polar phase relaxed to a structure nearer to the tetragonal phase. It ended 0.30 Å rms from the pure tetragonal phase, with 3 atoms over 0.7 Å from its sites, and 17% of the way to the antipolar phase."]}, "run_times": ["one phase's search with PET-MAD, and its r²SCAN+rVV10 relaxations in our DFT code, 20 runs (94 atoms): 901 to 9,463 s each on 8 vCPUs (AMD EPYC, AMD EPYC 9755, Intel Xeon).", "tighter r²SCAN+rVV10 relaxations of the phases in our DFT code, 12 runs (94 atoms): 43 to 362 s each on 8 vCPUs (AMD EPYC, Intel Xeon).", "r²SCAN+rVV10 single points in our DFT code, with a search for lower electronic states and Bader charges (94 atoms): 1,144 s on 8 vCPUs (Intel Xeon).", "the phases, bands and saddle relaxed again in r²SCAN, in our DFT code, with steps from PET-MAD (94 atoms): 296 s on 8 vCPUs (Intel Xeon).", "tighter r²SCAN relaxations of the phases in our DFT code (94 atoms): 233 s on 8 vCPUs (Intel Xeon).", "r²SCAN single points in our DFT code, with a search for lower electronic states (94 atoms): 528 s on 8 vCPUs (Intel Xeon).", "the phases, bands and saddle relaxed again in PBEsol, in our DFT code, with steps from PET-MAD (94 atoms): 283 s on 8 vCPUs (Intel Xeon).", "tighter PBEsol relaxations of the phases in our DFT code (94 atoms): 188 s on 8 vCPUs (Intel Xeon).", "PBEsol single points in our DFT code, with a search for lower electronic states (94 atoms): 185 s on 8 vCPUs (Intel Xeon).", "the phases, bands and saddle relaxed again in LDA, in our DFT code, with steps from PET-MAD (94 atoms): 347 s on 8 vCPUs (Intel Xeon).", "tighter LDA relaxations of the phases in our DFT code (94 atoms): 88 s on 8 vCPUs (Intel Xeon).", "LDA single points in our DFT code, with a search for lower electronic states (94 atoms): 110 s on 8 vCPUs (Intel Xeon).", "HSE06 single points in our DFT code, with a search for lower electronic states (94 atoms): 1,067 s on 16 vCPUs (AMD EPYC).", "r²SCAN+rVV10 single points in our DFT code, with a search for lower electronic states, 2 runs (94 atoms): 233 to 239 s each on 8 vCPUs (Intel Xeon)."]}